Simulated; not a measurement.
{"formula": "Nb1.75Mo0.25O5", "space_group": "C2/c", "property": "random alloy", "of": {"alloy": "(Nb1-xMox)2O5", "x": 0.125}, "method": {"name": "r²SCAN on a special quasirandom cell of 56 atoms, at 0 K and without the entropy of mixing; the gap is HSE06's without spin–orbit coupling, from that cell's highest filled level to its lowest empty one", "program": "The DFT code, and icet 4.0 for the arrangement", "known_error": "In our one test on a magnet of a 4d or 5d metal HSE06's gap was about 2 eV wider than the measured one, and in 44 magnetic insulators of 3d metals it missed by 0.7 eV on average."}, "notes": ["The gap is that of one small arrangement, whose outermost levels may lie on a few atoms, so it can differ in a larger cell.", "In our tests two codes' mixing energies differed by up to 1.3 meV per atom, which here would be 0.04 eV in the interaction parameter.", "Without a U, r²SCAN's gap in a compound with moments on an open d shell can be several times too narrow, or missing.", "The cell holds only 2 Mo atoms, so it is a rough stand-in for a random alloy.", "The formation energy is relative to bcc Mo, bcc Nb and O₂ molecules."], "caution": "Some of these results are doubtful; see the notes after them.", "structure": {"cell": {"a": 12.791, "b": 4.9, "c": 5.549, "beta": 104.81}, "sites": [[{"Nb": 0.875, "Mo": 0.125}, "8f", 0.1404, 0.2416, 0.2516], ["O", "4e", 0, 0.1068, 0.25], ["O", "8f", 0.1101, 0.4436, 0.9729], ["O", "8f", 0.205, 0.0725, 0.6266]], "relaxed_in": "r²SCAN", "starting_structure": "one between the relaxed Nb2O5 and Mo2O5, both begun in the structure of Nb2O5, which is a measured one from the Crystallography Open Database"}, "values": {"band_gap_eV": 1.87, "mixing_energy_meV_per_atom": 9.4, "interaction_parameter_eV_per_shared_site": 0.302, "formation_energy_eV_per_atom": -2.777, "net_spin_moment_μB_per_atom": 0.04, "mean_sizes_of_spin_moments_in_atomic_spheres_μB": {"Mo": 0.38}, "density_g_per_cm3": 5.27, "volume_Å3_per_atom": 12.01, "volume_above_vegards_law_percent": 0.0}, "ground_state": {"method": "r²SCAN", "program": "dft", "energy_above_hull_meV_per_atom": 20}, "notes_on_the_results": {"notes": ["Among measured and predicted phases the hull is of Nb12MoO33 (P1), Nb2O5 (C2/c) and MoO2 (P2_1/c), and lies 11 meV per atom below the end members in this structure, from which the mixing energy is taken.", "Neither end member was found to have moments, and the cell was started with parallel spins on Mo. Another cell, which was started without spin, gave a mixing energy of 17.9 meV per atom, at x = 0.125. No other start was tried, so a lower state may exist.", "The structure is the supercell's average, in Nb2O5's symmetry, and the atoms lie up to 0.09 Å from its sites. A learned potential took the relaxation's first steps, and DFT finished it."]}, "run_times": {"this_property": ["r²SCAN single point, 2 runs (14 atoms): 7 s (60 k-points, spin-polarised) and 11 s (240 k-points) on 4 vCPUs (AMD EPYC).", "r²SCAN relaxation (14 atoms, 60 k-points, 6 steps): 4 s on 16 vCPUs (AMD EPYC).", "r²SCAN single point with band energies (14 atoms, 60 k-points, bands at 135 k-points): 5 s on 16 vCPUs (AMD EPYC).", "r²SCAN single point with band energies, 2 runs (14 atoms, 60 k-points): 5 s (bands at 27 k-points) and 6 s (bands at 42 k-points) on 4 vCPUs (AMD EPYC).", "The learned potential PET-MAD, first guess at the structure, which DFT may not use (14 atoms): 17 s on 4 vCPUs (AMD EPYC).", "r²SCAN single point, 8 runs (14 atoms): from 7 s (120 k-points, light settings) to 36 s (120 k-points, spin-polarised, light settings) on 4 vCPUs (AMD EPYC), summing to 2.5 min.", "r²SCAN single point, 8 runs: from 5 s (28 atoms, 60 k-points, spin-polarised, light settings) to 4.2 min (56 atoms, 150 k-points, spin-polarised) on 16 vCPUs (AMD EPYC), summing to 7.8 min.", "r²SCAN relaxation, 4 runs: from 10 s (14 atoms, 100 k-points, 7 steps) to 4.1 min (56 atoms, 64 k-points, spin-polarised, 7 steps) on 16 vCPUs (AMD EPYC), summing to 6.6 min.", "r²SCAN single point with band energies, 4 runs: from 12 s (14 atoms, 288 k-points, bands at 419 k-points) to 7.9 min (56 atoms, 150 k-points, bands at 147 k-points, spin-polarised) on 16 vCPUs (AMD EPYC), summing to 18 min.", "The learned potential PET-OMat, relaxations of the shaken end members, with the choice of their supercell (56 atoms): 34 s on 4 vCPUs (AMD EPYC).", "icet and the learned potential PET-OMat, search for a special quasirandom structure, and its relaxation to start DFT from (56 atoms): 91 s on 4 vCPUs (AMD EPYC).", "r²SCAN relaxation, unconverged (56 atoms, 64 k-points, 6 steps): 2.7 min on 16 vCPUs (AMD EPYC).", "HSE06 single point with band energies (56 atoms, 12 k-points, bands at 3 k-points, spin-polarised): 2.4 min on 32 vCPUs (AMD EPYC).", "Together these used 11 vCPU-hours.", "Its runs, timed or not, include those on its pure end members."]}}